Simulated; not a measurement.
{"formula": "LaTiBi3", "space_group": "Pbcm", "property": "electric field gradients and quadrupole couplings", "method": {"name": "r²SCAN+rVV10", "program": "dft", "known_error": "In our tests on 74 crystals, 83 quadrupole couplings of various elements lay typically 10% from the measured ones, and within 25% four times in five, though small ones can be far off."}, "notes": ["The gradients are for atoms at rest. Vzz is the tensor's principal value of largest size. A coupling is the size of eQVzz/h, for the isotope's tabulated quadrupole moment Q (Stone, IAEA, INDC(NDS)-0833, 2021, and for Bi arXiv:2503.19488). A site's number counts its element's sites in the structure's order. The gradients are calculated with harder PAW data than usual, which can change the gradients at elements other than Bi by about a tenth.", "Spin–orbit coupling is left out, which can move the gradients at and beside Bi. In our tests it moved some heavy elements' by next to nothing, and Bi's in Bi₂Se₃ by over half."], "caution": "Some of these results are doubtful; see the notes after them.", "values": {"sites": {"La": {"Vzz_1e21_V_per_m2": -4.13, "asymmetry": 0.68, "isotope": "139La", "quadrupole_coupling_size_MHz": 20.6, "highest_NQR_line_MHz": 4.2}, "Ti": {"Vzz_1e21_V_per_m2": -3.31, "asymmetry": 0.21, "isotope": "49Ti", "quadrupole_coupling_size_MHz": 19.8, "highest_NQR_line_MHz": 4.22}, "Bi1": {"Vzz_1e21_V_per_m2": -84.9, "asymmetry": 0.04, "Vzz_axis": "along a", "isotope": "209Bi", "quadrupole_coupling_size_MHz": 867, "highest_NQR_line_MHz": 144}, "Bi2": {"Vzz_1e21_V_per_m2": 36.1, "asymmetry": 0.08, "Vzz_axis": "at 88° to its shortest bond (to Ti)", "isotope": "209Bi", "quadrupole_coupling_size_MHz": 368, "highest_NQR_line_MHz": 61.3}, "Bi3": {"Vzz_1e21_V_per_m2": 25.8, "asymmetry": 0.97, "isotope": "209Bi", "quadrupole_coupling_size_MHz": 264, "highest_NQR_line_MHz": 40.4}}}, "structure": {"cell": {"a": 13.77, "b": 6.563, "c": 6.359}, "sites": [["La", "4d", 0.1882, 0.0095, 0.25], ["Ti", "4c", 0.5885, 0.25, 0], ["Bi", "4c", 0.9974, 0.25, 0], ["Bi", "4d", 0.2741, 0.517, 0.25], ["Bi", "4d", 0.4303, 0.1046, 0.25]], "relaxed_in": "r²SCAN+rVV10", "starting_structure": "a calculated one from the Alexandria database"}, "ground_state": {"method": "r²SCAN+rVV10", "program": "dft", "energy_above_hull_meV_per_atom": 1, "magnetic_order": "none"}, "notes_on_the_results": {"notes": ["By Löwdin's projections, Bi1's p orbital along the axis of Vzz holds 1.37 electrons, and the two across it 0.99 each on average; Bi2's p orbital along the axis of Vzz holds 1.14 electrons, and the two across it 1.28 each on average; Bi3's p orbital along the axis of Vzz holds 1.12 electrons, and the two across it 1.22 each on average. These counts move charge from anions to cations, so they compare only between sites with like neighbours, and to about 0.03 electron. In our tests such counts followed large changes of a gradient, but not always those of about 10%.", "At La and Ti, a coarser mesh of k-points may change the gradient by up to a quarter, or by 0.04 × 10²¹ V/m² where it is small.", "Where the asymmetry is near 1, Vzz's sign and axis say little."]}, "run_times": {"this_property": ["r²SCAN+rVV10 single point with electric field gradients, 2 runs (20 atoms, 800 eV cutoff): 50 s (168 k-points) and 3.6 min (360 k-points) on 16 vCPUs.", "r²SCAN+rVV10 single point (20 atoms, 168 k-points): 47 s on 16 vCPUs (Intel Xeon).", "Together these used 83 vCPU-minutes."]}}